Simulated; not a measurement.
{"series": "Ni on Si's site in different crystals, at a charge of −1, as a scatterer of heat", "what_changes": "the host, in order of its own conductivity", "about": "These values are gathered from the members' own records, and the series may have further members that aren't given here. A pair of members is compared in the methods that have both. The methods disagree on it if two put it in opposite orders, each by more than any stated margin, and it's otherwise too close to tell if one is within that margin. Signs are counted likewise. A percentage is null where the mean size is within the margin. Agreement between methods doesn't show that they're right.", "quantities": [{"quantity": "the thermal resistivity that 1e20 defects per cm³ add at 300 K, in m K/kW", "methods_and_checks": ["Each value is from VASP's force constants in that method, our T-matrix for one defect, and phono3py's Boltzmann equation, with our own sum over the three lowest branches. HSE06 and PBEsol take part of their force constants from r²SCAN, so the three aren't independent. Scattering by free carriers is left out, and for dopants that give them the measured added resistivity is typically four times r²SCAN's. For other impurities r²SCAN's is typically off by a factor of 1.6, either way. Both missed our pass mark of 1.5. Defects nearly always lower the conductivity, so the tally of signs says little here."], "members": [{"member": "Si", "note": "It's rough in r²SCAN and HSE06, for a reason that its own record gives.", "r²SCAN": 18.0, "HSE06": 24.7}, {"member": "4H-SiC", "note": "It's at 2b (0.3333, 0.6667, 0.25).", "r²SCAN": 2.41, "HSE06": 2.31, "PBEsol": 2.67}, {"member": "3C-SiC", "r²SCAN": 2.19, "HSE06": 2.14, "PBEsol": 2.48}], "agreement": {"all methods": {"on_each_member's_sign": {"agree": 3, "disagree": 0}, "on_each_pair's_order": {"agree": 3, "disagree": 0}}, "HSE06 against r²SCAN": {"on_each_member's_sign": {"agree": 3, "disagree": 0}, "on_each_pair's_order": {"agree": 3, "disagree": 0}, "mean_difference": 2.18, "mean_absolute_difference_as_percent_of_the_mean_size": 30.3, "mean_absolute_difference_in_changes_between_members_as_percent_of_their_mean_size": 43.0}, "PBEsol against r²SCAN": {"on_each_member's_sign": {"agree": 2, "disagree": 0}, "on_each_pair's_order": {"agree": 1, "disagree": 0}, "mean_difference": 0.275, "mean_absolute_difference_as_percent_of_the_mean_size": 12.0, "mean_absolute_difference_in_changes_between_members_as_percent_of_their_mean_size": 13.6}}}, {"quantity": "the fall in the conductivity, as a mean over directions, at 300 K with 1e20 defects per cm³, in per cent", "methods_and_checks": ["Each value is from VASP's force constants in that method, our T-matrix for one defect, and phono3py's Boltzmann equation, with our own sum over the three lowest branches. HSE06 and PBEsol take part of their force constants from r²SCAN, so the three aren't independent. Scattering by free carriers is left out, and for dopants that give them the measured added resistivity is typically four times r²SCAN's. For other impurities r²SCAN's is typically off by a factor of 1.6, either way. Both missed our pass mark of 1.5. Defects nearly always lower the conductivity, so the tally of signs says little here."], "members": [{"member": "Si", "note": "It's rough in r²SCAN and HSE06, for a reason that its own record gives.", "r²SCAN": 74.1, "HSE06": 80.5}, {"member": "4H-SiC", "note": "It's at 2b (0.3333, 0.6667, 0.25).", "r²SCAN": 49.8, "HSE06": 51.2, "PBEsol": 52.5}, {"member": "3C-SiC", "r²SCAN": 51.1, "HSE06": 52.5, "PBEsol": 53.4}], "agreement": {"margin": 1.0, "all methods": {"on_each_member's_sign": {"agree": 3, "disagree": 0}, "on_each_pair's_order": {"agree": 2, "disagree": 0, "too_close_to_tell": 1}}, "HSE06 against r²SCAN": {"on_each_member's_sign": {"agree": 3, "disagree": 0}, "on_each_pair's_order": {"agree": 3, "disagree": 0}, "mean_difference": 3.07, "mean_absolute_difference_as_percent_of_the_mean_size": 5.3, "mean_absolute_difference_in_changes_between_members_as_percent_of_their_mean_size": 20.6}, "PBEsol against r²SCAN": {"on_each_member's_sign": {"agree": 2, "disagree": 0}, "on_each_pair's_order": {"agree": 0, "disagree": 0, "too_close_to_tell": 1}, "mean_difference": 2.5, "mean_absolute_difference_as_percent_of_the_mean_size": 5.0, "mean_absolute_difference_in_changes_between_members_as_percent_of_their_mean_size": 30.8}}}, {"quantity": "the guest's mean stiffness against being moved alone, as a change in per cent from that of the atom that it replaces", "methods_and_checks": ["Each value is from VASP's force constants in that method, our T-matrix for one defect, and phono3py's Boltzmann equation, with our own sum over the three lowest branches. HSE06 and PBEsol take part of their force constants from r²SCAN, so the three aren't independent. Scattering by free carriers is left out, and for dopants that give them the measured added resistivity is typically four times r²SCAN's. For other impurities r²SCAN's is typically off by a factor of 1.6, either way. Both missed our pass mark of 1.5."], "members": [{"member": "Si", "note": "It's rough in r²SCAN and HSE06, for a reason that its own record gives.", "r²SCAN": -14.0, "HSE06": -21.0}, {"member": "4H-SiC", "note": "It's at 2b (0.3333, 0.6667, 0.25).", "r²SCAN": -43.0, "HSE06": -41.0, "PBEsol": -46.0}, {"member": "3C-SiC", "r²SCAN": -44.0, "HSE06": -42.0, "PBEsol": -47.0}], "agreement": {"margin": 2.0, "all methods": {"on_each_member's_sign": {"agree": 3, "disagree": 0}, "on_each_pair's_order": {"agree": 2, "disagree": 0, "too_close_to_tell": 1}}, "HSE06 against r²SCAN": {"on_each_member's_sign": {"agree": 3, "disagree": 0}, "on_each_pair's_order": {"agree": 2, "disagree": 0, "too_close_to_tell": 1}, "mean_difference": -1.0, "mean_absolute_difference_as_percent_of_the_mean_size": 10.9, "mean_absolute_difference_in_changes_between_members_as_percent_of_their_mean_size": 30.0}, "PBEsol against r²SCAN": {"on_each_member's_sign": {"agree": 2, "disagree": 0}, "on_each_pair's_order": {"agree": 0, "disagree": 0, "too_close_to_tell": 1}, "mean_difference": -3.0, "mean_absolute_difference_as_percent_of_the_mean_size": 6.9, "mean_absolute_difference_in_changes_between_members_as_percent_of_their_mean_size": null}}}]}